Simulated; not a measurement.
{"material": "amorphous C₆₀Si₂₀H₁₅N₅ at 2.376 g/cm³", "family": "covalent amorphous films", "design": {"base": "C", "second": "H", "second_percent": 15, "third": "Si", "third_percent": 20, "fourth": "N", "fourth_percent": 5, "packing": 86}, "nominal_atomic_percent": {"C": 60.0, "H": 15.0, "N": 5.0, "Si": 20.0}, "method": "Learned potentials (NEPs) cooled 6 melts of about 110 atoms (starting temperature 3900 to 4000 K) at 35 to 140 K/ps, at the design's density. Of several coolings of each, the amorphous one of lowest energy was annealed by the learned potential PET-MAD. The amorphous ones were 5 from NEP89. r²SCAN+rVV10 then relaxed each glass's atoms at 0 K. Springs hindered gas molecules from forming while it was hot, and where there is Si they also hinder any O from bonding to C or H. The density is an input. So fast a quench leaves far more dangling bonds than a real film has, and the composition may really crystallise or unmix. VASP then calculated the cells in r²SCAN+rVV10 at one k-point, without spin. A cell counts as relaxed if no force is over 0.15 eV/Å. A learned potential proposes how the ions follow a strain or a field, and directions in which it slides are pinned. That can leave one cell's modulus a fifth too high. The moduli are Voigt's averages, an upper bound. Neighbours are counted within 0.4 Å of the sum of their covalent radii but not across four-membered rings, and their means are over the atoms other than hydrogen. The mean bond length averages each kind of bond's median, and leaves out bonds to hydrogen. The formation energy is from the elements' crystals and molecules, whose runs had their own cutoff and k-meshes, with no correction. The electrons' responses are plain r²SCAN's. The spectrum is of independent electrons on a finer mesh, with the empty bands raised by HSE06's shift. The index is at 633 nm, from ε∞ in a finite field, with that spectrum's dispersion. A defect's absorption can pull a cell's index below √ε∞.", "check_against_measurements": {"summary": "Against measurements on deposited films, at their measured densities, this method's mean error, and its root-mean-square error in a change, were: Young's modulus 15% high and 31% (9 cases, and 4 with no value); index 31% high and 76% (10 cases, and 7 with no value); dielectric constant κ 4% low and 23% (13 cases, and 1 with no value). Over amorphous materials of all sorts, they were 1% high and 2% for 50 bond lengths, and 1% high and 13% for 53 coordination numbers. The index did no better than predicting no change. No formation energy or thermal conductivity was compared.", "properties": {"Young's modulus": {"bar": "missed, with an error in a change of 31%, against a bar of 22% and 143% for predicting no change", "least_change_taken_as_resolved": "37%"}, "dielectric constant κ": {"bar": "missed, with an error in a change of 23%, against a bar of 15% and 40% for predicting no change", "least_change_taken_as_resolved": "27%"}, "mean bond length": {"bar": "missed, with an error in a change of 2.7% among films, against a bar of 2% and 22% for predicting no change", "least_change_taken_as_resolved": "4%"}, "mean coordination number": {"bar": "missed, with an error in a change of 13% (15% among films), against a bar of 10% and 69% for predicting no change", "least_change_taken_as_resolved": "17%"}}, "failed": {"refractive index": "an error in a change of 76%, against a bar of 3.5% and 18% for predicting no change"}}, "caution": "Some of these results are doubtful; see the notes after them.", "density_g_per_cm3": {"mean": 2.376, "standard_error": 0.0, "cells": 5}, "youngs_modulus_gpa": {"mean": 199.472, "standard_error": 6.29, "cells": 5}, "mean_coordination": {"mean": 3.483, "standard_error": 0.017, "cells": 5}, "mean_bond_length_angstrom": {"mean": 1.689, "standard_error": 0.003, "cells": 5}, "formation_energy_ev_per_atom": {"mean": 0.274, "standard_error": 0.014, "cells": 5}, "pressure_gpa": {"mean": 0.188, "standard_error": 0.985, "cells": 5}, "reuss_lower_bound_on_youngs_modulus_gpa": 184.22, "neighbours": {"C": {"C": {"number": 2.303, "median_distance_angstrom": 1.46}, "H": {"number": 0.227, "median_distance_angstrom": 1.093}, "Si": {"number": 0.824, "median_distance_angstrom": 1.896}}, "H": {"C": {"number": 0.915, "median_distance_angstrom": 1.093}, "Si": {"number": 0.085, "median_distance_angstrom": 1.476}}, "N": {"C": {"number": 0.143, "median_distance_angstrom": 1.413}, "Si": {"number": 2.857, "median_distance_angstrom": 1.757}}, "Si": {"C": {"number": 2.473, "median_distance_angstrom": 1.896}, "H": {"number": 0.064, "median_distance_angstrom": 1.476}, "N": {"number": 0.727, "median_distance_angstrom": 1.757}, "Si": {"number": 0.691, "median_distance_angstrom": 2.369}}}, "notes_on_the_results": {"remarks": ["1 of the 6 melts ended with crystallites or stacked layers, and is left out.", "Cell 1 gave no response to a field. Its gap in r²SCAN is under 0.25 eV, which is too narrow for a finite field.", "Cell 2 gave no response to a field. The electrons didn't reach self-consistency.", "Cell 3 gave no response to a field. Its ε∞ was very uneven or far too large, as a level in the gap can make it, and is left out.", "Cell 4 gave no response to a field. Its gap in r²SCAN is under 0.25 eV, which is too narrow for a finite field.", "HSE06's highest filled and lowest empty levels at Γ, which may be a defect's, lie 0.57, 0.96, 0.71, 0.57 eV apart in the cells. It puts the six levels on each side of the gap 0.53 eV further apart, on average, than r²SCAN does."]}, "run_times": ["melt and quenches on learned NEPs in LAMMPS, and an anneal on PET-MAD-S 1.6, 6 runs (110 atoms): 6,321 to 6,446 s each on 4 vCPUs (AMD EPYC).", "r²SCAN+rVV10 relaxation in VASP, 5 runs (110 atoms): 209 to 1,032 s each on 16 vCPUs (AMD EPYC, Intel Xeon).", "r²SCAN response to a field in VASP, with no result, 3 runs: 33 to 1,852 s each on 16 vCPUs (AMD EPYC, Intel Xeon).", "r²SCAN+rVV10 elastic constants in VASP, 5 runs (110 atoms): 481 to 1,057 s each on 16 vCPUs (AMD EPYC, Intel Xeon).", "HSE06 levels in VASP, 4 runs (110 atoms): 99 to 105 s each on 16 vCPUs (AMD EPYC).", "r²SCAN optical spectrum in VASP, 4 runs (110 atoms): 370 to 648 s each on 16 vCPUs (AMD EPYC).", "r²SCAN response to a field in VASP (110 atoms): 2,260 s on 16 vCPUs (AMD EPYC).", "r²SCAN+rVV10 force constants in VASP (110 atoms): 697 s on 16 vCPUs (AMD EPYC)."]}